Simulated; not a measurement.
{"formula": "SrH2", "space_group": "Pnma", "property": "relaxed structure and ground state", "method": {"name": "OFR2", "program": "VASP 6.6.1", "in_general": "The crystal is relaxed with density functional theory in VASP, a plane-wave PAW code, using OFR2, a meta-GGA functional that takes the density's Laplacian in place of the orbitals' kinetic energy, with spin. DFT starts from a learned potential's guess (PET-MAD or PET-OMat) where that lies near the starting structure, and from the starting structure too where the guess goes far. A few collinear magnetic orders are tried wherever a moment survives, and the relaxation keeps the starting symmetry unless such an order lowers it. All this is at 0 K, for perfectly ordered crystals, without zero-point energy, spin–orbit coupling, a Hubbard U or long-range dispersion forces. VASP gives the energies, forces and stresses, and our own optimiser moves the atoms and the cell, with the stress corrected for the finite cutoff. In our tests 14 of 17 magnets with up to four atoms gave a result, for 4 to 38 core-hours each, and most larger ones hadn't after three hours on 16 CPUs. Its stress missed its energy's slope by enough to move the volumes of elemental H, Mn and Fe by 4 to 5%, and its forces on Zr were noisy by up to 0.08 eV/Å. Two elements that it doesn't take here converged in it to energies that seem too low by over 0.1 eV per atom, and a compound could do the same.", "caveats": ["In our tests this functional took one or more elements, which it isn't run on, to energies that seem too low by over 0.1 eV per atom. A compound could do the same."]}, "structure": {"cell": {"a": 6.288, "b": 3.813, "c": 7.232}, "sites": [["Sr", "4c", 0.2393, 0.25, 0.1116], ["H", "4c", 0.3549, 0.25, 0.4281], ["H", "4c", 0.4731, 0.25, 0.8211]], "relaxed_in": "OFR2", "starting_structure": "a measured one, of the deuterated compound, from the Crystallography Open Database", "before_relaxation": {"space_group": "Pnma", "cell": {"a": 6.361, "b": 3.857, "c": 7.303}, "sites": [["Sr", "4c", 0.2393, 0.25, 0.1105], ["H", "4c", 0.37, 0.25, 0.42], ["H", "4c", 0.45, 0.25, 0.83]]}}, "values": {"volume_Å3_per_atom": 14.45, "density_g_per_cm3": 3.43, "formation_energy_eV_per_atom": -0.624, "band_gap_eV": 3.34, "least_direct_gap_eV": 4.07, "magnetic_order": "none"}, "measured": ["Measured at 293 K: a = 6.361 Å, b = 3.857 Å and c = 7.303 Å (European Journal of Solid State and Inorganic Chemistry 33, 453, 1996; COD 4030810). That crystal had deuterium in place of hydrogen. The relaxed volume is 3.2% smaller. In the measured cell, the relaxed fractional coordinates put every atom but H within 0.01 Å of its measured place, and every H within 0.17 Å."], "notes_on_the_results": {"notes": ["Relaxed SrH₂: space group Pnma, 12 atoms in the primitive cell, 14.45 Å³ per atom, 3.43 g/cm³", "Neighbours: Sr has 9 H at 2.40 to 2.78 Å. H1 has 4 Sr (3 at 2.40 and 1 at 2.43 Å). H2 has 5 Sr (1 at 2.56, 2 at 2.67 and 2 at 2.78 Å). The shortest Sr–Sr distance is 3.73 Å.", "DFT ends in this structure from the starting structure.", "Formation energy: −0.624 eV per atom, from fcc Sr (space group Fm-3m) and H₂ molecules.", "Magnetism: no moments survive from a start with parallel spins.", "Band gap (OFR2): 3.34 eV, indirect, from Γ to a point near k = (0.46, 0.37, 0). The least direct gap is 4.07 eV, at a point near k = (0, 0, 0.28). Here k is in the reciprocal axes of the conventional cell."]}, "run_times": {"this_calculation": ["VASP, OFR2 single point, with its SCF unconverged, 2 runs (12 atoms, 45 k-points, spin-polarised, light settings): 44 to 50 min each on 4 vCPUs (AMD EPYC).", "VASP, check of an input that wasn't run, unfinished: 2 s on 4 vCPUs (AMD EPYC).", "VASP, OFR2 single point, 2 runs (12 atoms): 5.8 min (120 k-points) and 7.5 min (45 k-points, spin-polarised, light settings) on 4 vCPUs.", "The learned potential PET-OMat, finite-difference Hessian to precondition DFT's relaxation, 2 runs (12 atoms): 8 to 10 s each on 4 vCPUs.", "VASP, OFR2 relaxation, 2 runs (12 atoms): 8.9 min (45 k-points, 3 steps) and 15 min (24 k-points, 4 steps) on 4 vCPUs.", "VASP, OFR2 single point with band energies (12 atoms, 54 k-points, bands at 119 k-points): 12 min on 4 vCPUs (Intel Xeon).", "Together these used 9.6 vCPU-hours."]}}